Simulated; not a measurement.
{"formula": "Rb3NaAu2Sb2", "space_group": "Pm", "property": "refractive index and optical absorption", "method": {"name": "r²SCAN+rVV10 by independent particles, moved to HSE06's gap, without excitons, local fields, phonons or spin–orbit coupling", "program": "dft", "known_error": "In our tests on 54 crystals with direct gaps over 1.2 eV, it missed the refractive index measured below the gap by 3% on average, while Abbe numbers were about a quarter too high, and absorption near the edge was often only half the measured."}, "notes": ["If p, d or f levels of Au and Sb form a band edge, spin–orbit coupling mixes them, which can brighten a weak or forbidden transition, though not one that parity forbids, and can shrink the spread between polarisations.", "The onsets share the error of HSE06's gap. In our tests on 150 semiconductors to which it gave 1 to 4 eV, HSE06 missed the measured gap by 0.3 eV on average, and was up to about 1 eV too narrow in ionic ones.", "The remaining notes are on the crystal's structure and ground state.", "Without spin–orbit coupling, a narrow gap in r²SCAN+rVV10 of a compound of Sb, Te, Hg or Tl can be too wide as well as too narrow."], "caution": "Some of these results are doubtful; see the notes after them.", "values": {"refractive_index_at_long_wavelengths": 2.81, "electronic_permittivity": 7.9, "refractive_index_at_589_nm": 3.77, "refractive_index_at_589_nm_by_polarisation": {"at 35° from a": 2.85, "along b": 4.16, "at 53° from c": 4.16}, "birefringence_at_long_wavelengths": 0.586, "birefringence_at_589_nm": 1.313, "abbe_number": null, "onset_of_direct_absorption_at_1_per_μm_eV": 1.68, "onset_above_band_gap_eV": 0.41, "onset_of_direct_absorption_at_10_per_μm_eV": 2.24, "direct_absorption_at_589_nm_per_μm": 3.0, "efficiency_of_an_ideal_solar_cell_0.5_μm_thick_by_direct_absorption_percent": 23.5}, "structure": {"cell": {"a": 6.261, "b": 6.495, "c": 6.967, "beta": 107.13}, "sites": [["Rb", "1a", 0, 0, 0], ["Rb", "1a", 0.3713, 0, 0.6853], ["Rb", "1b", 0.0696, 0.5, 0.3126], ["Na", "1b", 0.7129, 0.5, 0.6291], ["Au", "2c", 0.5314, 0.2508, 0.1733], ["Sb", "1a", 0.7909, 0, 0.4424], ["Sb", "1b", 0.3089, 0.5, 0.8789]], "relaxed_in": "r²SCAN+rVV10", "starting_structure": "a calculated one from the Open Quantum Materials Database"}, "ground_state": {"method": "r²SCAN+rVV10", "program": "dft", "energy_above_hull_meV_per_atom": 27, "magnetic_order": "none"}, "notes_on_the_results": {"notes": ["Every transition is moved up by 0.25 eV, which makes the least direct gap 1.35 eV, as in HSE06. The band gap in HSE06 is 1.27 eV, and without phonons nothing is absorbed between the two.", "The transition across r²SCAN+rVV10's least direct gap, at Γ, is weak: its Kane energy 2|p|²/m is 0.22 eV, as a mean over polarisations. The first transition at that point whose mean Kane energy is 1 eV or more lies 0.96 eV higher.", "Direct absorption that is under 1 per μm, but can still matter in a thick piece, begins at the least direct gap of 1.35 eV.", "Some polarisation reaches 1 per μm at 1.43 eV, and at 2.00 eV all of them do, a spread of 0.57 eV. The first polarisation lies at 25° from c and the last at 33° from a, 81° apart.", "Up to 8 eV, the mean ε₂, smoothed by 0.1 eV, has a peak of 15 at 3.0 eV.", "Light of 589 nm lies above the direct gap, so the index there is the real part of a complex one, which we haven't tested and which can change fast with the wavelength. The mean index rises by 0.7305 from 656 to 486 nm, for an Abbe number of 3.8, which doesn't count, since the crystal absorbs at or near those wavelengths.", "Sunlight (AM1.5G) offers 36.8 mA/cm² above the band gap of 1.27 eV, of which a film 500 nm thick on a mirror, with no reflection at its front, absorbs 26.4 by direct transitions. With only the radiative loss of a perfect absorber with that gap, a film's efficiency would be 23.5%.", "Spin–orbit coupling, which is left out, narrows the least direct gap by 0.05 eV, and may move the onsets by as much."]}, "run_times": {"this_property": ["HSE06 single point with band energies (8 atoms, 60 k-points, bands at 5 k-points): 31 s on 16 vCPUs (Intel Xeon).", "r²SCAN+rVV10 single point with independent-particle optics (8 atoms, 72 k-points, 36-point k-mesh for the optics, 99 bands, k·p interpolation between the k-points): 79 s on 4 vCPUs (Intel Xeon).", "r²SCAN+rVV10 single point with independent-particle optics (8 atoms, 72 k-points, 1 k-point for the optics, 14 empty bands): 63 s on 4 vCPUs (Intel Xeon).", "Together these used 18 vCPU-minutes."]}}